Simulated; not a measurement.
{"material": "amorphous SiO₂/largely crystalline HfO₂ with an oxide layer of 75% Ga and 25% Ti", "family": "dipole layers between amorphous silica and largely crystalline hafnia", "design": {"dopant": "Ga", "codopant": "Ti", "share": 25}, "added_cations_1e14_per_cm2": {"Ga": 5.44, "Ti": 1.81}, "method": "Learned potentials made this structure. NEP89 quenched the two films, and PET-MAD relaxed them, and then, with every mass set to 25 u, melted the middle of the stack at 5000 K, held it at 3200 K for 4.5 ps, cooled it to 1400 K in 9 ps and then to 100 K, and relaxed it. r²SCAN at 500 eV (PAW, Γ point, dipole correction) then relaxed it for up to 12 steps, towards 0.12 eV/Å. Atoms tagged 0 stayed where the potentials put them, and those tagged 2 moved as one body. The undoped stacks' and crystalline oxides' values were calculated beforehand in the DFT code, with the same PAW files. A threshold shift is the vacuum step of a blank, which is the same stack with a layer of HfO₂, less this stack's.", "check_against_measurements": "This method missed its check: for six elements, differences between mean shifts were 0.32 V off, where 0.25 was allowed and predicting no change gives 0.44. That supports a large change's direction, and not its size. The other quantities are unchecked. No measured shift was compared for Ga. Measured with Ti alone, in other stacks: about +0.25 V for 1 nm of its oxide (Maeng et al., Applied Physics Letters 96, 082905, 2010).", "limits": "There is no silicon channel, gate metal or fixed charge, and the layer was put at the interface by hand. The potentials have no explicit long-range electrostatics. PET-MAD's energies favour large dipoles more than r²SCAN's do, so it probably exaggerates differences between layers. The slab's free faces can set its gap. The melt's height is fixed by an assumed volume for each oxide, which the added thickness mostly repeats.", "note": "This is one small glass. Its step scatters from glass to glass by 0.6 to 1.2 V, depending on the layer, so only the mean of many is a prediction. A state's shares are as the DFT code divides it among the atoms, and another division would give other shares.", "zero_of_the_shifts": "The blank only adds HfO₂ to HfO₂, which should shift nothing, yet its vacuum step lies 0.26 ± 0.05 V from that of the stack with no layer, for an unknown cause. So the zero of these shifts is unsure by about that much, and those from the blank were mostly more negative than the measured ones.", "threshold_shift_of_all_cells_V": {"mean": 0.077, "standard_error": 0.066, "cells": 128, "mean_from_the_stack_with_no_layer": 0.342}, "r2SCAN": {"vacuum_step_hafnia_less_silica_eV": -1.174, "slab_gap_eV": 3.388, "highest_filled_state_shares": {"O": 0.94, "Si": 0.0, "Hf": 0.04, "Ga": 0.01, "Ti": 0.01}, "lowest_empty_state_shares": {"O": 0.2, "Si": 0.0, "Hf": 0.04, "Ga": 0.01, "Ti": 0.75}, "threshold_shift_V": -0.346, "largest_force_left_eV_per_angstrom": 0.078, "dopants": {"Ga": {"effective_coordination_number": 3.95, "oxygen_bond_angstrom": 1.855, "share_of_its_oxygens_on_Si": 0.09, "share_of_its_oxygens_on_Hf": 0.77}, "Ti": {"effective_coordination_number": 4.44, "oxygen_bond_angstrom": 1.878, "share_of_its_oxygens_on_Si": 0.11, "share_of_its_oxygens_on_Hf": 0.67}}, "Si_O_Si_bridges": 47, "oxygens_on_one_Si": 2, "O_O_bonds": 0}, "structure_from_the_learned_potentials": {"cell_angstrom": [10.5, 10.5, 29.0], "elements": "O Si O Si O O O Si O O Si Si O O Si Si O Si O Si O O O O O O Si O O Si Si O Si O O O O O O O O O Si O Si Si Si Si O O O O O O O O Si Si O O O O Si Si O O Si O O O O Si O O Hf O Hf O O O O O O O Hf Hf O Hf O O O O O O O O O O O Hf O Hf O O O Hf Hf O Hf O Hf O O O O Hf O O O O O Hf Hf Hf O Hf O Hf O O O O O Hf Hf O Hf Hf Hf O Hf O Hf O O Ga O O Ti O O Ga O Ga O Ti O Ga O O Ga Ga O O O", "tags": "100110101110011100010110001110011100100000011001011110001000101100111110121121111111111222122111222222212111222122212121222111112221211222211122111111111111111111111", "positions_angstrom": [[5.874, 1.062, 12.177], [8.084, 5.656, 6.686], [2.458, 1.23, 7.882], [0.783, 1.527, 12.182], [4.063, 6.053, 9.997], [4.621, 7.228, 5.591], [2.557, 3.117, 9.908], [8.967, 0.831, 7.27], [4.08, 7.144, 12.346], [5.641, 8.052, 10.435], [3.035, 3.355, 11.438], [7.81, 8.662, 6.888], [7.625, 8.585, 8.521], [8.31, 6.62, 10.594], [3.11, 6.29, 11.278], [6.548, 9.108, 9.598], [8.011, 5.58, 8.314], [2.859, 3.557, 5.853], [8.404, 7.239, 6.359], [8.197, 6.498, 12.208], [5.014, 1.647, 7.329], [8.797, 7.936, 12.643], [10.025, 2.617, 12.17], [6.356, 9.006, 6.256], [0.539, 3.223, 8.051], [4.599, 8.04, 8.054], [6.01, 2.438, 11.354], [9.354, 4.275, 10.226], [6.59, 6.548, 12.501], [5.016, 5.669, 6.005], [3.93, 6.607, 8.481], [7.46, 9.683, 10.79], [1.232, 7.394, 9.304], [2.667, 4.885, 11.914], [9.648, 1.973, 6.322], [4.716, 5.544, 7.583], [0.941, 0.923, 10.629], [10.43, 6.488, 9.038], [6.643, 5.344, 5.921], [5.637, 10.237, 8.844], [2.336, 6.854, 8.238], [2.965, 3.714, 7.464], [6.07, 1.26, 8.476], [7.411, 3.158, 11.736], [5.608, 7.73, 12.013], [10.417, 3.417, 6.532], [4.815, 8.59, 6.525], [8.639, 9.363, 11.878], [9.85, 0.458, 8.565], [9.935, 9.531, 10.994], [8.167, 10.404, 13.021], [2.186, 2.352, 12.359], [1.824, 7.145, 10.82], [3.967, 4.629, 5.258], [7.546, 1.38, 7.828], [0.984, 8.976, 9.13], [6.541, 0.002, 13.192], [3.644, 0.997, 6.74], [3.87, 9.921, 6.31], [9.304, 4.615, 6.301], [4.641, 3.261, 11.651], [1.226, 3.705, 5.549], [9.075, 5.715, 9.513], [8.943, 3.732, 11.718], [8.76, 9.914, 6.482], [3.258, 1.998, 5.493], [0.192, 10.259, 9.768], [5.808, 9.045, 12.921], [6.004, 2.203, 9.759], [2.256, 2.96, 15.123], [0.6, 0.461, 13.366], [2.073, 2.758, 8.417], [1.996, 0.058, 16.239], [3.13, 9.132, 21.92], [8.677, 4.078, 18.159], [8.533, 5.35, 19.835], [1.378, 8.018, 22.206], [6.258, 9.998, 19.21], [10.242, 8.023, 18.029], [6.313, 0.433, 14.699], [7.047, 1.62, 17.566], [10.28, 2.757, 18.124], [2.517, 4.885, 17.014], [2.796, 2.318, 17.944], [3.02, 1.196, 19.622], [3.046, 6.7, 19.691], [3.269, 9.858, 18.97], [10.129, 0.105, 23.308], [8.377, 4.202, 23.734], [4.876, 4.202, 23.742], [2.899, 7.625, 17.768], [8.38, 1.396, 23.683], [1.38, 9.456, 23.732], [4.782, 7.778, 20.131], [8.878, 5.097, 12.652], [5.853, 5.423, 16.133], [10.128, 9.132, 21.919], [8.377, 9.454, 23.734], [4.878, 6.645, 23.685], [3.13, 5.352, 23.31], [10.125, 1.355, 21.724], [3.13, 0.101, 23.311], [1.375, 6.646, 23.677], [8.387, 2.618, 20.025], [1.374, 1.398, 23.681], [10.121, 1.394, 19.627], [10.129, 6.638, 19.557], [2.796, 9.152, 13.784], [6.628, 0.103, 23.311], [3.131, 3.882, 21.92], [8.377, 2.767, 22.208], [5.069, 2.558, 16.055], [6.624, 3.883, 21.921], [3.13, 1.355, 21.728], [4.879, 9.453, 23.738], [1.445, 3.925, 18.38], [6.623, 6.606, 21.729], [1.01, 0.163, 18.986], [6.626, 9.134, 21.918], [1.456, 2.545, 20.113], [10.128, 6.604, 21.724], [8.377, 8.018, 22.208], [6.627, 5.351, 23.312], [4.123, 6.192, 16.802], [0.587, 8.505, 15.761], [9.904, 6.851, 16.197], [1.339, 7.873, 20.083], [1.488, 9.154, 17.717], [1.381, 4.204, 23.734], [3.13, 6.605, 21.727], [4.882, 1.396, 23.687], [4.84, 2.065, 19.972], [8.38, 6.643, 23.678], [3.317, 1.697, 16.133], [6.626, 6.128, 19.31], [10.129, 3.88, 21.919], [4.878, 8.015, 22.21], [1.38, 2.766, 22.207], [10.129, 5.352, 23.308], [4.392, 5.51, 18.808], [6.738, 1.441, 19.532], [8.648, 0.159, 19.34], [4.877, 2.765, 22.211], [6.627, 1.357, 21.727], [4.729, 10.391, 16.939], [1.335, 9.804, 14.601], [7.453, 9.203, 16.873], [1.475, 5.325, 19.774], [6.815, 7.161, 16.174], [5.072, 7.734, 15.47], [0.333, 5.576, 15.095], [7.931, 9.128, 18.691], [8.269, 7.832, 19.953], [4.845, 9.022, 18.543], [7.934, 6.404, 17.585], [6.401, 0.261, 16.494], [5.729, 7.48, 17.878], [3.682, 7.727, 14.262], [6.616, 4.187, 18.559], [3.174, 6.078, 14.901], [1.901, 4.735, 15.179], [6.356, 3.673, 16.633], [10.343, 5.351, 17.837], [8.249, 7.136, 15.126], [8.135, 3.814, 16.326]]}, "structure_after_r2SCAN": {"cell_angstrom": [10.5, 10.5, 29.0], "elements": "O Si O Si O O O Si O O Si Si O O Si Si O Si O Si O O O O O O Si O O Si Si O Si O O O O O O O O O Si O Si Si Si Si O O O O O O O O Si Si O O O O Si Si O O Si O O O O Si O O Hf O Hf O O O O O O O Hf Hf O Hf O O O O O O O O O O O Hf O Hf O O O Hf Hf O Hf O Hf O O O O Hf O O O O O Hf Hf Hf O Hf O Hf O O O O O Hf Hf O Hf Hf Hf O Hf O Hf O O Ga O O Ti O O Ga O Ga O Ti O Ga O O Ga Ga O O O", "tags": "100110101110011100010110001110011100100000011001011110001000101100111110121121111111111222122111222222212111222122212121222111112221211222211122111111111111111111111", "positions_angstrom": [[5.832, 1.071, 12.098], [8.084, 5.656, 6.686], [2.458, 1.23, 7.882], [0.692, 1.621, 12.14], [4.064, 6.078, 10.009], [4.621, 7.228, 5.591], [2.531, 3.121, 9.911], [8.967, 0.831, 7.27], [3.975, 7.222, 12.359], [5.592, 8.119, 10.467], [2.996, 3.368, 11.446], [7.81, 8.662, 6.888], [7.625, 8.585, 8.521], [8.276, 6.701, 10.582], [3.082, 6.303, 11.272], [6.547, 9.118, 9.611], [8.011, 5.58, 8.314], [2.859, 3.557, 5.853], [8.404, 7.239, 6.359], [8.12, 6.568, 12.194], [5.014, 1.647, 7.329], [8.742, 7.98, 12.675], [9.987, 2.74, 12.094], [6.356, 9.006, 6.256], [0.539, 3.223, 8.051], [4.599, 8.04, 8.054], [5.965, 2.468, 11.323], [9.293, 4.339, 10.215], [6.514, 6.623, 12.486], [5.016, 5.669, 6.005], [3.93, 6.607, 8.481], [7.443, 9.713, 10.802], [1.228, 7.396, 9.298], [2.637, 4.902, 11.904], [9.648, 1.973, 6.322], [4.716, 5.544, 7.583], [0.895, 0.952, 10.62], [10.43, 6.488, 9.038], [6.643, 5.344, 5.921], [5.637, 10.237, 8.844], [2.336, 6.854, 8.238], [2.965, 3.714, 7.464], [6.07, 1.26, 8.476], [7.349, 3.206, 11.716], [5.517, 7.812, 12.05], [10.417, 3.417, 6.532], [4.815, 8.59, 6.525], [8.589, 9.424, 11.927], [9.85, 0.458, 8.565], [9.891, 9.558, 11.022], [8.035, 10.416, 13.091], [2.139, 2.366, 12.368], [1.795, 7.146, 10.813], [3.967, 4.629, 5.258], [7.546, 1.38, 7.828], [0.984, 8.976, 9.13], [6.412, 0.08, 13.228], [3.644, 0.997, 6.74], [3.87, 9.921, 6.31], [9.304, 4.615, 6.301], [4.599, 3.282, 11.642], [1.226, 3.705, 5.549], [9.049, 5.776, 9.518], [8.862, 3.808, 11.694], [8.76, 9.914, 6.482], [3.258, 1.998, 5.493], [0.168, 10.254, 9.785], [5.67, 9.121, 12.97], [5.976, 2.239, 9.728], [1.587, 3.368, 15.132], [0.314, 0.644, 13.336], [2.073, 2.758, 8.417], [1.493, 0.407, 16.196], [2.426, 9.622, 21.95], [7.976, 4.549, 18.203], [7.837, 5.825, 19.882], [0.674, 8.508, 22.235], [5.556, 10.481, 19.257], [9.571, 8.488, 18.054], [6.045, 0.659, 14.664], [6.386, 2.087, 17.594], [9.592, 3.24, 18.159], [1.825, 5.344, 17.032], [2.128, 2.789, 17.955], [2.326, 1.686, 19.645], [2.362, 7.192, 19.722], [2.601, 10.369, 18.944], [9.425, 0.595, 23.338], [7.673, 4.693, 23.764], [4.172, 4.692, 23.771], [2.238, 8.092, 17.792], [7.676, 1.887, 23.713], [0.676, 9.947, 23.762], [4.082, 8.275, 20.155], [8.782, 5.16, 12.637], [5.185, 5.848, 16.203], [9.424, 9.623, 21.948], [7.673, 9.945, 23.764], [4.174, 7.135, 23.714], [2.426, 5.842, 23.34], [9.421, 1.845, 21.753], [2.426, 0.592, 23.34], [0.671, 7.136, 23.707], [7.693, 3.101, 20.047], [0.67, 1.888, 23.71], [9.431, 1.876, 19.652], [9.436, 7.112, 19.588], [2.253, 9.262, 13.625], [5.924, 0.593, 23.34], [2.427, 4.373, 21.949], [7.672, 3.257, 22.238], [4.457, 2.933, 15.985], [5.92, 4.374, 21.95], [2.426, 1.846, 21.758], [4.175, 9.944, 23.767], [0.749, 4.405, 18.413], [5.919, 7.096, 21.758], [0.311, 0.673, 18.937], [5.922, 9.624, 21.948], [0.762, 3.032, 20.137], [9.424, 7.095, 21.754], [7.673, 8.508, 22.238], [5.923, 5.842, 23.342], [3.445, 6.64, 16.827], [0.032, 8.883, 15.805], [9.274, 7.302, 16.236], [0.658, 8.377, 20.101], [0.835, 9.614, 17.745], [0.677, 4.694, 23.764], [2.425, 7.096, 21.756], [4.178, 1.886, 23.716], [4.139, 2.537, 19.992], [7.676, 7.134, 23.708], [2.669, 2.143, 16.155], [5.924, 6.589, 19.36], [9.425, 4.371, 21.949], [4.174, 8.506, 22.239], [0.676, 3.257, 22.236], [9.425, 5.842, 23.337], [3.688, 5.982, 18.838], [6.04, 1.915, 19.56], [7.945, 0.638, 19.45], [4.173, 3.256, 22.24], [5.923, 1.848, 21.756], [4.164, 10.806, 16.89], [0.941, 10.002, 14.604], [6.833, 9.662, 16.96], [0.786, 5.815, 19.799], [6.169, 7.581, 16.239], [4.448, 8.129, 15.489], [-0.304, 6.025, 15.134], [7.242, 9.617, 18.769], [7.577, 8.307, 19.999], [4.171, 9.509, 18.521], [7.246, 6.854, 17.655], [5.839, 0.698, 16.478], [5.05, 7.948, 17.908], [3.245, 7.928, 14.129], [5.914, 4.652, 18.592], [2.611, 6.376, 14.875], [1.248, 5.146, 15.197], [5.686, 4.089, 16.644], [9.651, 5.82, 17.883], [7.611, 7.626, 15.193], [7.465, 4.287, 16.361]]}, "run_times": ["melt and quench of 2 cells with the learned potential PET-MAD, 64 runs (165 atoms): 2,139 to 5,651 s each on 4 vCPUs (AMD EPYC, Intel Xeon).", "r²SCAN relaxation, 128 runs (165 atoms): 107 to 778 s each on 16 vCPUs (AMD EPYC, Intel Xeon).", "HSE06 single point, 4 runs (165 atoms): 545 to 797 s each on 16 vCPUs (AMD EPYC)."]}